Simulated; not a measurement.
{"formula": "CsClO2", "space_group": "Cmcm", "property": "refractive index and optical absorption", "method": {"name": "r²SCAN by independent particles, moved to HSE06's gap, without excitons, local fields, phonons or spin–orbit coupling", "program": "dft", "known_error": "In our tests on 54 crystals with direct gaps over 1.2 eV, it missed the refractive index measured below the gap by 3% on average, while Abbe numbers were about a quarter too high, and absorption near the edge was often only half the measured."}, "notes": ["Local fields, which are strong in a molecule or a molecular ion, would lower the index most along its bonds, and can halve the birefringence.", "Coordinates of k are in the reciprocal axes of the conventional cell.", "The remaining notes are on the crystal's structure and ground state.", "The gap in r²SCAN is typically 20 to 30% too narrow, by our tests."], "structure": {"cell": {"a": 6.571, "b": 6.642, "c": 8.469}, "sites": [["Cs", "4a", 0, 0, 0], ["Cl", "4c", 0, 0.4667, 0.25], ["O", "8g", 0.1951, 0.3298, 0.25]], "relaxed_in": "r²SCAN", "starting_structure": "a calculated one from the Materials Project"}, "values": {"refractive_index_at_long_wavelengths": 1.63, "electronic_permittivity": 2.64, "refractive_index_at_589_nm": 1.64, "refractive_index_at_589_nm_by_polarisation": {"along a": 1.78, "along b": 1.61, "along c": 1.53}, "birefringence_at_long_wavelengths": 0.24, "birefringence_at_589_nm": 0.254, "abbe_number": 50, "onset_of_direct_absorption_at_1_per_μm_eV": 4.92, "onset_above_band_gap_eV": 0.76, "onset_of_direct_absorption_at_10_per_μm_eV": 6.81, "direct_absorption_at_589_nm_per_μm": 0, "efficiency_of_an_ideal_solar_cell_0.5_μm_thick_by_direct_absorption_percent": 0.0}, "ground_state": {"method": "r²SCAN", "program": "dft", "energy_above_hull_meV_per_atom": 358, "magnetic_order": "none"}, "notes_on_the_results": {"notes": ["Every transition is moved up by 1.31 eV, which makes the least direct gap 4.50 eV, as in HSE06. The band gap in HSE06 is 4.16 eV, and without phonons nothing is absorbed between the two.", "The transition across r²SCAN's least direct gap, at the zone-boundary point k = (0, 1, 0), is weak: its Kane energy 2|p|²/m is 0.02 eV, as a mean over polarisations (0.00 along a, 0.00 along b and 0.05 along c). The first transition at that point whose mean Kane energy is 1 eV or more lies 2.04 eV higher.", "Direct absorption that is under 1 per μm, but can still matter in a thick piece, begins at the least direct gap of 4.50 eV.", "Some polarisation reaches 1 per μm at 4.69 eV, and at 4.99 eV all of them do, a spread of 0.29 eV. By axis, it is first reached at 4.99 eV along a, 4.96 eV along b and 4.69 eV along c.", "Up to 12 eV, the mean ε₂, smoothed by 0.1 eV, has a peak of 2.9 at 7.6 eV.", "The onsets share the error of HSE06's gap. In our tests on crystals other than halides to which it gave 4 to 6 eV, HSE06 missed 14 measured band gaps by 0.4 eV on average, nearly always too narrow, and 28 edges of absorption by as much, either way."]}, "run_times": {"this_property": ["HSE06 single point with band energies (8 atoms, 75 k-points, bands at 6 k-points): 7 s on 16 vCPUs (AMD EPYC 9R45).", "r²SCAN single point with independent-particle optics (8 atoms, 108 k-points, 63 bands, k·p interpolation between the k-points): 31 s on 4 vCPUs (Intel Xeon).", "r²SCAN single point with independent-particle optics (8 atoms, 108 k-points, 1 k-point for the optics, 17 empty bands): 10 s on 4 vCPUs (Intel Xeon).", "Together these used 4.6 vCPU-minutes."]}}